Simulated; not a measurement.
{"formula": "Cu3TaSe2S2", "space_group": "Cmm2", "property": "piezoelectric response", "method": {"name": "r²SCAN, from the Berry phases and stresses of strained cells, the Born charges and the vibrations at Γ, at 0 K", "program": "dft", "known_error": "In our tests of r²SCAN on three crystals like wurtzite, d₃₃ was 2 to 20% from the measured one, and a soft crystal's coefficients, or those whose electrons' and atoms' parts largely cancel, can be much further off."}, "notes": ["The coefficients are the independent ones of one domain, in Voigt's notation, with x along a and y in the plane of a and b. e is for a held strain, and d for a free crystal. Both change sign in the inverted crystal.", "The values leave out spin–orbit coupling.", "The remaining notes are on the crystal's structure and ground state.", "r²SCAN puts Cu's and Ag's filled d levels too high, so such a compound's gap is typically 0.6 to 1.1 eV too narrow, and can close."], "structure": {"cell": {"a": 7.772, "b": 8.015, "c": 5.574}, "sites": [["Cu", "2a", 0, 0, 0], ["Cu", "4c", 0.25, 0.25, 0.4826], ["Ta", "2a", 0, 0, 0.4961], ["Se", "4d", 0.258, 0, 0.7446], ["S", "4e", 0, 0.2335, 0.2534]], "relaxed_in": "r²SCAN", "starting_structure": "a calculated one from the Materials Project"}, "values": {"largest_longitudinal_e_C_per_m2": 0.15, "largest_longitudinal_d_pC_per_N": 3.5, "largest_shear_d_pC_per_N": 6.4, "size_of_hydrostatic_d_pC_per_N": 0.7, "largest_longitudinal_g_mV_m_per_N": 60.4, "largest_thickness_coupling_k2_percent": 0.6, "largest_shear_thickness_coupling_k2_percent": 1.4, "largest_clamped_film_e31f_C_per_m2": 0.15, "largest_harvesting_figure_GPa": 0.38, "e_C_per_m2": {"e15": 0.09, "e24": -0.13, "e31": 0.07, "e32": -0.13, "e33": -0.01}, "d_pC_per_N": {"d15": 4.5, "d24": -6.4, "d31": 2.0, "d32": -2.8, "d33": 0.1}, "elastic_constants_GPa": {"C11": 80.9, "C12": 31.5, "C13": 16.4, "C22": 70.0, "C23": 15.8, "C33": 88.3, "C44": 20.1, "C55": 19.7, "C66": 36.2}}, "ground_state": {"method": "r²SCAN", "program": "dft", "energy_above_hull_meV_per_atom": 0, "magnetic_order": "none"}, "notes_on_the_results": {"notes": ["The longitudinal e is largest in size along (x, y, z) = (0.00, 0.81, 0.58), at −0.15 C/m². Of that, +0.05 comes from the electrons with the atoms held, and −0.20 from the atoms' shifts, to which the vibration at 405 cm⁻¹ (81% S and 17% Ta, by kinetic energy) gives −0.18.", "A plate's most nearly longitudinal thickness vibration has a coupling k² of up to 0.6%, with the plate's normal along (x, y, z) = (0.00, 0.82, 0.57). Along it, the static permittivity with the cell held is 6.5, and the stiffness against stretching is 66 GPa. A shear thickness vibration's k² is up to 1.4%, with the normal along b. Its motion is along (x, y, z) = (0.00, 0.00, 1.00), with an e of 0.13 C/m² in size and a stiffness at zero field of 20.1 GPa. The static permittivity along that normal is 6.5.", "In a film that its substrate holds in the plane, the transverse coefficient e₃₁,f, which is the charge on its faces for a stretch in the plane, is up to 0.15 C/m² in size, with the film's normal along (x, y, z) = (0.25, 0.88, 0.40). With that normal, e₃₁,f is +0.15 C/m² for a stretch along (x, y, z) = (0.37, −0.47, 0.80), against +0.05 for one across that. Of the +0.15, −0.04 comes from the electrons with the atoms held, and +0.19 from the atoms' shifts, to which the vibration at 405 cm⁻¹ (81% S and 17% Ta, by kinetic energy) gives +0.25. The harvesting figure e₃₁,f²/ε is up to 0.38 GPa, with the normal along (x, y, z) = (0.25, 0.88, 0.40), where the film's relative permittivity is 6.5.", "In size, the largest longitudinal d is 3.5 pC/N, along (x, y, z) = (0.00, 0.82, 0.58). The largest voltage coefficient g of a plate with electrodes on its faces, which is d over the free crystal's permittivity, both along its normal, is 60.4 mV m/N, along (x, y, z) = (0.00, 0.82, 0.58). The largest shear coefficient of any cut is 6.4 pC/N in size, with the field along b, and the shear in a plane that contains the field. The hydrostatic coefficient, which is the polarisation that an equal pressure on all sides gives, is 0.7 pC/N in size. For a field along the polar axis, in whichever sense gives the larger result, the least of the three principal strain coefficients is −2.0 pC/N."]}, "run_times": {"this_property": ["r²SCAN DFPT Γ-point phonons, permittivity and Born charges with their ground state (8 atoms, 96 k-points, further k-points of its own for the field's response): 36 s on 16 vCPUs (AMD EPYC).", "r²SCAN single point with Berry-phase polarisation, 7 runs (8 atoms, 5×5×5 k-mesh): 14 to 28 s each on 4 vCPUs (AMD EPYC), summing to 2.4 min.", "Together these used 19 vCPU-minutes."]}}